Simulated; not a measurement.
{"formula": "CdAsP", "space_group": "I2_12_12_1", "property": "surface energy and band edges", "of": {"face": "(0 0 1)", "terminations": ["2 As, with P at 1.40 Å beneath it as cut", "P, with 2 Cd at 0.64 Å beneath it as cut"]}, "method": {"name": "r²SCAN on a slab, with HSE06 for the band edges that are marked so", "program": "dft", "known_error": "In our tests on ten faces, ionisation energies were on average 0.4 eV off in HSE06 and 0.8 in r²SCAN, and up to 1.1 and 1.7 too low (MgO), and seven faces' affinities 0.3 and 0.4 eV off on average, and up to 0.9 and 1.2; the surface energy is untested."}, "notes": ["The band edges are the crystal's own, and leave out the face's states in the gap, which either side may hold.", "The cut breaks 5.7 As–P (2.33 Å) and 5.7 Cd–As (2.74 Å) bonds per nm², for the two new faces together.", "The slab's two sides differ, so its energy and stress are their means, and any pair of numbers is in the order of the terminations.", "The slab is bare and stoichiometric. A learned potential (PET-OMat) chose its cut and starting positions, from which r²SCAN relaxed it, with its middle held. A reconstruction may have been missed."], "caution": "Some of these results are doubtful; see the notes after them.", "values": {"mean_surface_energy_J_per_m2": 0.63, "ionisation_energy_eV": [5.31, 5.35], "electron_affinity_eV": [4.48, 4.52], "ionisation_energy_hse06_eV": [5.46, 5.56], "electron_affinity_hse06_eV": [4.31, 4.41], "filled_surface_states_above_valence_top_eV": 0.12, "empty_surface_states_below_conduction_bottom_eV": 0.52, "mean_tensile_surface_stress_averaged_over_directions_N_per_m": 0.6, "outer_atoms_move_out_from_slab_middle_A": [{"As": {"least": -0.07, "greatest": 0.27}}, {"P": {"least": -0.77, "greatest": 0.69}}]}, "structure": {"cell": {"a": 4.594, "b": 7.627, "c": 8.175}, "sites": [["Cd", "4a", 0.1351, 0, 0.25], ["As", "4b", 0.25, 0.5579, 0], ["P", "4c", 0, 0.25, 0.6711]], "relaxed_in": "r²SCAN", "starting_structure": "a calculated one from the Materials Project", "slab": {"atoms": 72, "thickness_A": 24.5, "surface_cell": {"a": 7.63, "b": 9.19, "gamma": 90.0}}}, "ground_state": {"method": "r²SCAN", "program": "dft", "energy_above_hull_meV_per_atom": 30, "magnetic_order": "none"}, "notes_on_the_results": {"notes": ["Relaxing forms new As–P bonds of 2.35 Å in place of severed ones, and doubles the face's cell.", "It moves P atoms by up to 1.9 Å, so the values are of a face that has rearranged, and may no longer end as it was cut.", "The slab has a gap of at most 0.2 eV, because its faces have states of their own or charge passes between them. Moments or a larger reconstruction could widen the gap and lower the energy.", "The remaining notes are on the crystal's structure and ground state.", "At its size, the gap in r²SCAN is typically 20 to 40% too narrow, by our tests, and can be under half the real one."]}, "run_times": {"this_property": ["The learned potential PET-OMat, first guess at the structure, which DFT may not use (6 atoms): 8 s on 4 vCPUs (Intel Xeon).", "The learned potential PET-OMat, screening and relaxations of candidate slabs, 3 runs (at most 128 atoms): from 39 s (1 face) to 5.3 min (12 faces) on 16 vCPUs, summing to 6.9 min.", "r²SCAN single point, 3 runs (cell with vacuum): from 4 s (42 atoms, 20 k-points) to 7 s (42 atoms, 63 k-points) on one H100 GPU, summing to 16 s.", "r²SCAN single point, 6 runs: from 28 s (6 atoms, 240 k-points) to 4.8 min (12 atoms, 756 k-points) on 4 vCPUs, summing to 10 min.", "r²SCAN single point, 16 runs: from 19 s (36 atoms, 6 k-points, cell with vacuum) to 3.6 min (42 atoms, 63 k-points, cell with vacuum) on 16 vCPUs, summing to 23 min.", "r²SCAN relaxation in a fixed cell (30 atoms, 12 k-points, cell with vacuum, 9 steps): 3.9 min on 4 vCPUs (Intel Xeon 6975P-C).", "r²SCAN relaxation in a fixed cell, 8 runs (cell with vacuum): from 61 s (48 atoms, 10 k-points, 5 steps) to 3.1 min (72 atoms, 9 k-points, 7 steps) on 16 vCPUs (AMD EPYC), summing to 15 min.", "r²SCAN single point with band energies, 4 runs (cell with vacuum): from 1.9 min (48 atoms, 21 k-points, bands at 18 k-points) to 7.6 min (42 atoms, 63 k-points, bands at 20 k-points) on 16 vCPUs, summing to 16 min.", "r²SCAN single point with band energies (6 atoms, 144 k-points, bands at 1 k-point): 6 s on 4 vCPUs (Intel Xeon 6975P-C).", "HSE06 single point with band energies (6 atoms, 144 k-points, bands at 2 k-points): 36 s on 16 vCPUs (AMD EPYC).", "HSE06 single point, 4 runs (cell with vacuum): from 20 min (36 atoms, 6 k-points) to 2.8 h (36 atoms, 8 k-points) on 16 vCPUs (AMD EPYC), summing to 4.4 h.", "Together these used 88 vCPU-hours and 16 s of an H100.", "These runs were for 4 cuts of its faces together."]}}